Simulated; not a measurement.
{"formula": "Lu4Zr3O12", "space_group": "P1", "property": "piezoelectric response", "method": {"name": "r²SCAN, from the Berry phases and stresses of strained cells, the Born charges and the vibrations at Γ, at 0 K", "program": "dft", "known_error": "In our tests of r²SCAN on three crystals like wurtzite, d₃₃ was 2 to 20% from the measured one, and a soft crystal's coefficients, or those whose electrons' and atoms' parts largely cancel, can be much further off."}, "notes": ["The coefficients are the independent ones of one domain, in Voigt's notation, with x along a and y in the plane of a and b. e is for a held strain, and d for a free crystal.", "The remaining notes are on the crystal's structure and ground state.", "The gap in r²SCAN is typically 20 to 30% too narrow, by our tests."], "structure": {"cell": {"a": 6.299, "b": 6.316, "c": 6.323, "alpha": 99.11, "beta": 99.59, "gamma": 99.35}, "sites": [["Lu", "1a", 0, 0, 0], ["Lu", "1a", 0.0888, 0.5499, 0.2497], ["Lu", "1a", 0.5334, 0.2961, 0.1751], ["Lu", "1a", 0.7014, 0.8251, 0.469], ["Zr", "1a", 0.2505, 0.0791, 0.5487], ["Zr", "1a", 0.3924, 0.6916, 0.8607], ["Zr", "1a", 0.7807, 0.3843, 0.7216], ["O", "1a", 0.0733, 0.5954, 0.9026], ["O", "1a", 0.2138, 0.256, 0.2942], ["O", "1a", 0.3155, 0.7618, 0.544], ["O", "1a", 0.3358, 0.0069, 0.9359], ["O", "1a", 0.4482, 0.3698, 0.7642], ["O", "1a", 0.4697, 0.6304, 0.1752], ["O", "1a", 0.5707, 0.1211, 0.4586], ["O", "1a", 0.7136, 0.7542, 0.8036], ["O", "1a", 0.817, 0.5025, 0.442], ["O", "1a", 0.8163, 0.2733, 0.0268], ["O", "1a", 0.9744, 0.125, 0.6782], ["O", "1a", 0.9806, 0.8699, 0.2945]], "relaxed_in": "r²SCAN", "starting_structure": "a guess, made by putting other elements into another crystal's structure, and relaxing or resizing it with learned potentials"}, "values": {"largest_longitudinal_e_C_per_m2": 0.52, "largest_longitudinal_d_pC_per_N": 2.7, "largest_shear_d_pC_per_N": 4.9, "size_of_hydrostatic_d_pC_per_N": 1.7, "largest_longitudinal_g_mV_m_per_N": 13.2, "largest_thickness_coupling_k2_percent": 0.5, "largest_shear_thickness_coupling_k2_percent": 0.6, "largest_clamped_film_e31f_C_per_m2": 0.41, "largest_harvesting_figure_GPa": 0.8, "e_C_per_m2": {"e11": -0.03, "e12": 0.02, "e13": -0.08, "e14": 0.0, "e15": 0.11, "e16": 0.02, "e21": -0.01, "e22": 0.23, "e23": 0.42, "e24": -0.12, "e25": -0.22, "e26": -0.21, "e31": -0.02, "e32": -0.21, "e33": -0.25, "e34": 0.05, "e35": 0.02, "e36": -0.01}, "d_pC_per_N": {"d11": -0.1, "d12": 0.4, "d13": -0.5, "d14": 0.2, "d15": 1.1, "d16": 0.0, "d21": -1.4, "d22": 0.6, "d23": 2.2, "d24": -1.9, "d25": -2.1, "d26": -2.0, "d31": 0.8, "d32": -0.6, "d33": -1.2, "d34": 0.9, "d35": 0.1, "d36": -0.2}}, "ground_state": {"method": "r²SCAN", "program": "dft", "energy_above_hull_meV_per_atom": 0, "magnetic_order": "none"}, "notes_on_the_results": {"notes": ["Elastic constants, with the atoms free and no field: C₁₁ = 300, C₁₂ = 146, C₁₃ = 145, C₂₂ = 280, C₂₃ = 127, C₃₃ = 263, C₄₄ = 88.5, C₅₅ = 98.8 and C₆₆ = 92.8 GPa, among others.", "The longitudinal e is largest in size along (x, y, z) = (0.00, −0.68, 0.73), at −0.52 C/m². Of that, 0.00 comes from the electrons with the atoms held, and −0.52 from the atoms' shifts.", "A plate's most nearly longitudinal thickness vibration has a coupling k² of up to 0.5%, with the plate's normal along (x, y, z) = (−0.03, −0.60, 0.80). Along it, the static permittivity with the cell held is 22.4, and the stiffness against stretching is 265 GPa. A shear thickness vibration's k² is up to 0.6%, with the normal along (x, y, z) = (−0.40, −0.84, 0.36). Its motion is along (x, y, z) = (0.61, −0.03, 0.79), with an e of 0.30 C/m² in size and a stiffness at zero field of 78.5 GPa. The static permittivity along that normal is 21.3.", "In a film that its substrate holds in the plane, the transverse coefficient e₃₁,f, which is the charge on its faces for a stretch in the plane, is up to 0.41 C/m² in size, with the film's normal along (x, y, z) = (0.56, −0.72, 0.41). With that normal, e₃₁,f is −0.41 C/m² for a stretch along (x, y, z) = (−0.44, 0.15, 0.88), against +0.27 for one across that. Of the −0.41, 0.00 comes from the electrons with the atoms held, and −0.41 from the atoms' shifts. The harvesting figure e₃₁,f²/ε is up to 0.8 GPa, with the normal along (x, y, z) = (0.65, −0.63, 0.43), where the film's relative permittivity is 23.0.", "In size, the largest longitudinal d is 2.7 pC/N, along (x, y, z) = (0.00, −0.63, 0.78). The largest voltage coefficient g of a plate with electrodes on its faces, which is d over the free crystal's permittivity, both along its normal, is 13.2 mV m/N, along (x, y, z) = (−0.03, −0.61, 0.79). The largest shear coefficient of any cut is 4.9 pC/N in size, with the field along (x, y, z) = (−0.35, 0.93, −0.10), and the shear in the plane normal to the field. The hydrostatic coefficient, which is the polarisation that an equal pressure on all sides gives, is 1.7 pC/N in size."]}, "run_times": {"this_property": ["r²SCAN DFPT Γ-point phonons, permittivity and Born charges with their ground state (19 atoms, 48 k-points, further k-points of its own for the field's response): 88 s on 16 vCPUs (AMD EPYC).", "r²SCAN single point with Berry-phase polarisation, 13 runs (19 atoms, 4×4×4 k-mesh): 89 s to 2.5 min each on 4 vCPUs (AMD EPYC), summing to 24 min.", "Together these used 2.0 vCPU-hours."]}}